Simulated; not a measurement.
{"formula": "PHSF2", "space_group": "P2_1/c", "property": "band gap", "method": {"name": "HSE06, without phonons or spin–orbit coupling, but for the values that name the coupling", "program": "dft", "known_error": "In our tests on crystals of molecules or rare-gas atoms, HSE06's gap was 2 to 4.6 eV narrower than our G₀W₀'s and 3.8 narrower than one measured band gap, though 0.3 above one edge of absorption."}, "notes": ["Coordinates of k are in the reciprocal axes of the conventional cell."], "structure": {"cell": {"a": 9.196, "b": 4.204, "c": 8.266, "beta": 98.95}, "sites": [["P", "4e", 0.2238, 0.0258, 0.4184], ["H", "4e", 0.262, 0.6996, 0.0415], ["S", "4e", 0.3732, 0.2514, 0.8321], ["F", "4e", 0.1109, 0.2367, 0.4921], ["F", "4e", 0.1128, 0.6624, 0.792]], "relaxed_in": "r²SCAN+rVV10", "starting_structure": "a calculated one from the Materials Project"}, "values": {"band_gap_eV": 5.62, "gap_type": "direct", "valence_top_at": "Γ", "conduction_bottom_at": "Γ", "least_direct_gap_eV": 5.62, "band_gap_with_spin_orbit_eV": 5.61}, "ground_state": {"method": "r²SCAN+rVV10", "program": "dft", "energy_above_hull_meV_per_atom": 15, "band_gap_eV": 4.84, "magnetic_order": "none"}, "notes_on_the_results": {"notes": ["The valence bands are as high at the zone-boundary point k = (0.5, 0, 0), to within 0.01 eV.", "The gap with spin–orbit coupling is HSE06's, less the 0.01 eV that the coupling takes from the gap in r²SCAN on this structure."]}, "run_times": {"this_property": ["HSE06 single point with band energies (20 atoms, 18 k-points, bands at 8 k-points): 17 s on 16 vCPUs (AMD EPYC).", "r²SCAN single point (20 atoms, 36 k-points): 9 s on 4 vCPUs (AMD EPYC).", "r²SCAN single point (20 atoms, 120 k-points): 8 s on 16 vCPUs (AMD EPYC).", "r²SCAN single point with band energies, 2 runs (20 atoms, 36 k-points): 7 s (bands at 36 k-points) and 8 s (bands at 84 k-points) on 16 vCPUs (AMD EPYC).", "r²SCAN+SOC single point with band energies (20 atoms, 36 k-points, with a search for the band edges over many further k-points): 12 s on 16 vCPUs (AMD EPYC).", "Together these used 14 vCPU-minutes.", "Of these, the runs added for a study of the band edges with spin–orbit coupling (methods run: r²SCAN, r²SCAN+SOC) used 9.9 vCPU-minutes.", "A calculation may also rest on runs that weren't added for it."]}}